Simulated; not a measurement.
{"formula": "SrCa3Ir", "space_group": "C2/m", "property": "relaxed structure and formation energy", "method": {"name": "r²SCAN", "program": "our DFT code", "known_error": "On alloys and other crystals with few anions or none in our tests, it missed measured formation enthalpies by 0.05 eV per atom and volumes by 1.5% on average. Its competing phases and elements may have used any of our builds. Put on one zero, their energies agreed within 0.13 meV per atom in nine of ten, but about one magnetic run in fifty ended in another state."}, "notes": ["A learned potential took the relaxation's first steps, and DFT finished it. No distortion of lower symmetry was looked for, except any that an order of spins or orbitals brings, so the crystal may be unstable against one.", "The values with spin–orbit coupling rest on a further run, with no atom moved. All the others leave it out. In our tests on six compounds, our DFT code and VASP differed by 0.01 eV per atom on average in the coupling's effect on the formation energy.", "The hull is built from a list of measured and predicted phases of these elements, in the same method. Most of those were relaxed by a learned potential and then loosely by DFT, which in a few left the potential's cell as it was.", "In our tests the cohesive energies of 22 transition metals missed by 0.4 eV per atom on average, and a compound carries its elements' errors in proportion.", "The states at the Fermi level are averaged over about 0.1 eV.", "A label such as Ca1 counts that element's sites, in the structure's order.", "The formation energy is relative to fcc Sr (ferromagnetic in r²SCAN, unlike the real metal; the moments lower that metal by about 8 meV per Sr atom), fcc Ca and fcc Ir.", "Our list of phases has no other structure of this formula, so none was compared."], "values": {"formation_energy_eV_per_atom": -0.246, "energy_above_hull_meV_per_atom": 16, "cohesive_energy_eV_per_atom": 3.28, "band_gap_eV": 0.0, "states_at_fermi_level_per_eV_per_atom": 0.53, "unenhanced_sommerfeld_coefficient_mJ_per_K2_per_mol_of_atoms": 1.25, "density_g_per_cm3": 3.75, "volume_Å3_per_atom": 35.46, "magnetic_order": "none", "formation_energy_with_spin_orbit_eV_per_atom": -0.224, "band_gap_with_spin_orbit_eV": 0.0, "states_at_fermi_level_with_spin_orbit_per_eV_per_atom": 0.55, "dimensions_of_bonding": 3, "is_polar": false, "nearest_neighbours_Å": {"Ca–Ir": 2.8, "Sr–Ir": 2.94}, "neighbours": {"Sr": "2 Ir at 2.94 and 3.39 Å, 1 Sr at 3.55 Å and 1 Ca at 3.68 Å", "Ca1": "2 Ir at 2.80 and 3.19 Å, 1 Ca at 3.27 Å and 1 Sr at 3.68 Å", "Ca2": "2 Ir at 2.80 and 3.13 Å and 2 Ca at 3.28 and 3.57 Å", "Ir": "6 Ca (3 at 2.80, 2 at 3.13 and 1 at 3.19 Å) and 2 Sr at 2.94 and 3.39 Å"}, "lowest_mixture_of_other_formulas": [{"formula": "Ca4Ir", "space_group": "I4_1/amd", "share_of_atoms": 0.5, "formation_energy_eV_per_atom": -0.276, "structure_is_by_analogy": true}, {"formula": "Ca3Ir", "space_group": "Pnma", "share_of_atoms": 0.267, "formation_energy_eV_per_atom": -0.327, "structure_is_from": "Alexandria"}, {"formula": "Sr6Ir", "space_group": "Pnma", "share_of_atoms": 0.233, "formation_energy_eV_per_atom": -0.158, "structure_is_from": "Alexandria"}], "energy_above_that_mixture_meV_per_atom": 16}, "structure": {"cell": {"a": 12.513, "b": 9.052, "c": 8.411, "beta": 131.89}, "sites": [["Sr", "4i", 0.0535, 0, 0.3506], ["Ca", "4i", 0.4477, 0, 0.7626], ["Ca", "8j", 0.2408, 0.3028, 0.8045], ["Ir", "4i", 0.2562, 0, 0.8873]], "relaxed_in": "r²SCAN", "before_relaxation": {"source": "a calculated one from the Alexandria database", "space_group": "C2/m", "cell": {"a": 12.526, "b": 9.079, "c": 8.364, "beta": 131.71}, "sites": [["Sr", "4i", 0.0529, 0, 0.3467], ["Ca", "4i", 0.4456, 0, 0.7596], ["Ca", "8j", 0.2376, 0.3036, 0.7995], ["Ir", "4i", 0.257, 0, 0.8875]]}}, "notes_on_the_results": {"notes": ["The relaxed crystal is itself among the listed phases, one from Alexandria.", "No moments survive from a start with parallel spins."]}, "run_times": {"relaxation_and_ground_state": ["The learned potential PET-MAD, first guess at the structure, which DFT may not use (10 atoms): 14 s on 4 vCPUs (AMD EPYC).", "Our DFT code, r²SCAN single point, 2 runs (10 atoms): 17 s (105 k-points, light settings) and 27 s (3×3×3 k-mesh, spin-polarised) on 4 vCPUs (AMD EPYC).", "Our DFT code, r²SCAN single point (10 atoms, 105 k-points, spin-polarised, light settings): 15 s on 16 vCPUs (AMD EPYC).", "Our DFT code, r²SCAN relaxation, 2 runs (10 atoms): 13 s (256 k-points, 2 steps) and 16 s (96 k-points, 6 steps) on 16 vCPUs (AMD EPYC).", "Our DFT code, r²SCAN single point with band energies (10 atoms, 5×5×5 k-mesh, bands at 213 k-points): 19 s on 16 vCPUs (AMD EPYC).", "Our DFT code, r²SCAN single point with density of states (10 atoms, 60 k-points, 480-point k-mesh for the density of states): 12 s on 16 vCPUs (AMD EPYC).", "Our DFT code, r²SCAN+SOC single point with density of states (10 atoms, 60 k-points, 480-point k-mesh for the density of states): 54 s on 16 vCPUs (AMD EPYC).", "Together these used 38 vCPU-minutes."]}}